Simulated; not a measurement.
{"formula": "Cu2ZnGeSe4", "space_group": "I-42m", "property": "relaxed structure and ground state", "method": {"name": "PBE", "program": "VASP 6.6.1", "in_general": "The crystal is relaxed with density functional theory in VASP, a plane-wave PAW code, using PBE, a GGA functional, with spin. DFT starts from a learned potential's guess (PET-MAD or PET-OMat) where that lies near the starting structure, and from the starting structure too where the guess goes far. A few collinear magnetic orders are tried wherever a moment survives, and the relaxation keeps the starting symmetry unless such an order lowers it. All this is at 0 K, for perfectly ordered crystals, without zero-point energy, spin–orbit coupling, a Hubbard U or long-range dispersion forces. VASP gives the energies, forces and stresses, and our own optimiser moves the atoms and the cell, with the stress corrected for the finite cutoff."}, "structure": {"cell": {"a": 5.66, "c": 11.308}, "sites": [["Cu", "4d", 0, 0.5, 0.25], ["Zn", "2a", 0, 0, 0], ["Ge", "2b", 0, 0, 0.5], ["Se", "8i", 0.2458, 0.2458, 0.3699]], "relaxed_in": "PBE", "starting_structure": "a calculated one from the Materials Project", "before_relaxation": {"space_group": "I-42m", "cell": {"a": 5.653, "c": 11.291}, "sites": [["Cu", "4d", 0, 0.5, 0.25], ["Zn", "2a", 0, 0, 0], ["Ge", "2b", 0, 0, 0.5], ["Se", "8i", 0.2456, 0.2456, 0.3699]]}}, "values": {"volume_Å3_per_atom": 22.64, "density_g_per_cm3": 5.33, "formation_energy_eV_per_atom": -0.359, "band_gap_eV": 0.0, "magnetic_order": "none"}, "notes_on_the_results": {"notes": ["Relaxed Cu₂ZnGeSe₄: space group I-42m, 8 atoms in the primitive cell, 22.64 Å³ per atom, 5.33 g/cm³", "Neighbours: Cu has 4 Se at 2.42 Å [CuSe₄ tetrahedron]. Zn has 4 Se at 2.51 Å [ZnSe₄ tetrahedron]. Ge has 4 Se at 2.46 Å [GeSe₄ tetrahedron]. Se has 2 Cu at 2.42 Å, 1 Ge at 2.46 Å and 1 Zn at 2.51 Å. The shortest Cu–Zn distance is 4.00 Å and Cu–Ge 4.00 Å.", "Formation energy: −0.359 eV per atom, from fcc Cu (space group Fm-3m), hcp Zn (space group P6_3/mmc), Ge (space group Fd-3m) and trigonal Se (space group P3_121).", "Magnetism: no moments. No lower state came from starting with parallel spins.", "Band gap (PBE): none, or under 0.05 eV, as the valence and conduction bands touch or nearly do. The density of states at the Fermi level, averaged over about 0.1 eV, is 0.03 per eV per atom."]}, "run_times": {"this_calculation": ["VASP, PBE single point, 4 runs (8 atoms): from 21 s (147 k-points, light settings) to 65 s (147 k-points, spin-polarised, light settings) on 16 vCPUs (AMD EPYC), summing to 3.2 min.", "The learned potential PET-OMat, finite-difference Hessian to precondition DFT's relaxation (8 atoms): 14 s on 4 vCPUs (AMD EPYC).", "VASP, PBE relaxation (8 atoms, 147 k-points, 3 steps): 71 s on 16 vCPUs (AMD EPYC).", "VASP, PBE single point with band energies (8 atoms, 245 k-points, bands at 283 k-points): 1.9 min on 16 vCPUs (AMD EPYC).", "Together these used 1.7 vCPU-hours."]}}